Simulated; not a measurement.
{"formula": "Eu3InO6", "space_group": "Cmc2_1", "property": "orbital make-up of the electronic states", "method": {"name": "r²SCAN, with Löwdin's projections of the states", "program": "our DFT code", "known_error": "In our tests on 61 crystals, our DFT code and VASP agreed within 0.05 eV on a centre and 1 point on a share nine times in ten, but another choice of orbitals often changes a share by 10 to 60% of itself, and typically moves a centre by 0.1 eV, or by 0.3 for an early metal's d and 0.7 for a metal's p."}, "notes": ["Our DFT code projects the states on free atoms' orbitals, made orthogonal by Löwdin's method, and our own script averages over energy, so counts and shares are approximate.", "A shell's centre is the mean energy of the middle 80% of its filled states, over all its element's atoms, and its marks are the means around their 10% and 90% points. Its count includes its share of the bonds, so a formally empty shell has one too.", "What a shell has below the lowest energy that is counted, as in the 2s bands of N, O and F, is left out, so its count can be short.", "Energies are from the valence-band top, and states are counted down to −12 eV, or −17 for In 5s. A shell may have gaps between its marks, so its centre is a mean and needn't be a level. Weight in a distant band can pull a mark far out, and the centre too.", "The shares of the highest filled and the lowest empty state are means over any states that are degenerate with them. Those within 0.3 eV can differ, since a flatter band nearby can outweigh that state.", "The rest of the states lies in shells that aren't named, such as most elements' outer s, or in no orbital, as between the atoms. Most metals' empty p shells aren't projected on, so their neighbours' counts and shares take in part of that weight.", "The d shell of Eu is wide enough to take in part of the neighbours' states, so its weight in the filled states can be too high.", "These states are calculated without spin–orbit coupling, which would split Eu 4f and In 5p.", "The remaining notes are on the crystal's structure and ground state.", "r²SCAN puts Eu's filled 4f levels too high, which narrows the gap of a compound of divalent Eu or closes it, and its volume can be 5% too small. It also binds trivalent Eu too weakly, by about 0.6 eV for each Eu atom beyond its usual error, in our test against measurement.", "Beside the open 4f shell of trivalent Ce, Eu or Yb, the gap in r²SCAN usually opens at the 4f levels, and was 4 to 8 times too narrow in our tests on five oxides.", "r²SCAN can choose the wrong magnetic order, or give one to a crystal that really has none."], "caution": "The crystal's structure or ground state is in some doubt; see the notes after the results.", "structure": {"cell": {"a": 9.067, "b": 11.415, "c": 5.658}, "sites": [["Eu", "4a", 0, 0.1032, 0], ["Eu", "8b", 0.196, 0.393, 0.0467], ["In", "4a", 0, 0.3183, 0.5688], ["O", "4a", 0, 0.2814, 0.22], ["O", "4a", 0, 0.473, 0.7625], ["O", "8b", 0.1612, 0.2346, 0.7711], ["O", "8b", 0.1603, 0.0172, 0.2738]], "relaxed_in": "r²SCAN", "starting_structure": "a guess, made by putting other elements into a known structure and scaling its cell"}, "values": {"filled_shells": {"Eu 5d": {"electrons_per_atom": 1.2, "centre_eV": -2.89, "lower_mark_eV": -4.3, "upper_mark_eV": -1.6}, "Eu 4f": {"electrons_per_atom": 6.2, "centre_eV": -1.06, "lower_mark_eV": -2.0, "upper_mark_eV": -0.4}, "In 5s": {"electrons_per_atom": 0.6, "centre_eV": -5.24, "lower_mark_eV": -6.8, "upper_mark_eV": -3.3}, "In 5p": {"electrons_per_atom": 0.7, "centre_eV": -3.27, "lower_mark_eV": -4.1, "upper_mark_eV": -1.9}, "O 2p": {"electrons_per_atom": 4.8, "centre_eV": -2.33, "lower_mark_eV": -3.8, "upper_mark_eV": -1.1}}, "shares_within_0.3_eV_of_the_valence_band_top_percent": {"Eu 4f": 64, "O 2p": 33, "Eu 5d": 1, "the rest": 2}, "shares_within_0.3_eV_of_the_conduction_band_bottom_percent": {"Eu 4f": 84, "O 2p": 12, "Eu 5d": 1, "the rest": 2}, "shares_of_the_highest_filled_state_percent": {"Eu 4f": 57, "O 2p": 40, "Eu 5d": 2, "the rest": 2}, "shares_of_the_lowest_empty_state_percent": {"Eu 4f": 89, "O 2p": 8, "Eu 5d": 1, "the rest": 2}, "other_spins_edge_below_the_valence_band_top_eV": 0.99, "other_spins_edge_above_the_conduction_band_bottom_eV": 2.03, "top_and_bottom_have_opposite_spins": false}, "ground_state": {"method": "r²SCAN", "program": "our DFT code", "energy_above_hull_meV_per_atom": 51, "magnetic_order": "ferromagnetic"}, "notes_on_the_results": {"notes": ["The remaining notes are on the crystal's structure and ground state.", "Another structure of this formula, one built by analogy in space group R-3, lies 16 meV per atom below the crystal.", "Its Eu has a moment of about 6 μB, which marks it as trivalent, or nearly so. The real trivalent ion has no moment in its ground state, since its orbital moment, which is left out here, cancels its spin. r²SCAN also puts its one empty majority-spin 4f level at or just above the Fermi level, which closes any real gap or makes it far too narrow."]}, "run_times": {"this_property": ["Our DFT code, r²SCAN single point with density of states (20 atoms, 80 k-points, 640-point k-mesh for the density of states, spin-polarised): 1.8 min on 16 vCPUs (AMD EPYC)."]}}